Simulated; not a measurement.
{"formula": "K3PdF6", "space_group": "P2_1/c", "property": "effective masses", "method": {"name": "r²SCAN without spin–orbit coupling or phonons, as the bare bands' conductivity masses, averaged over each edge's carriers at 300 K", "program": "The DFT code and BoltzTraP2 26.3.1"}, "notes": ["A carrier's mass is the harmonic mean over directions.", "The distance to the next band is the least at one k-point, among the states within 0.1 eV of the edge.", "A density-of-states mass is that of one band with both spins which would hold as many carriers.", "The moments are held in their order, which a real crystal may have lost at 300 K. Another order, even of nearly the same energy, can halve or double a heavy mass.", "Values are capped at 50 mₑ. A heavier mass is only rough, and the interpolation's noise can make it far too light.", "Coordinates of k are in the reciprocal axes of the conventional cell.", "The remaining notes are on the crystal's structure and ground state.", "r²SCAN can choose the wrong magnetic order, or give one to a crystal that really has none."], "caution": "Some of these results are doubtful; see the notes after them.", "values": {"electron_mass_mₑ": 14, "electron_masses_by_direction_mₑ": {"at 2° from the normal to the ab plane": 9.5, "along b": 18, "at 2° from a": 22}, "electron_density_of_states_mass_mₑ": 7.7, "effective_density_of_conduction_states_at_300_K_per_cm3": 5.4e+20, "conduction_bottom_at": "Γ", "distance_to_the_next_conduction_band_of_its_spin_eV": 0.0, "distance_to_the_conduction_bottom_of_the_other_spin_eV": 0.54, "hole_mass_mₑ": 13, "hole_masses_by_direction_mₑ": {"along b": 8.1, "along a": 10, "normal to the ab plane": "over 50"}, "hole_density_of_states_mass_mₑ": 12, "effective_density_of_valence_states_at_300_K_per_cm3": 1e+21, "valence_top_at": "zone-boundary point k = (0.5, 0, 0)", "distance_to_the_next_valence_band_of_its_spin_eV": 0.0, "distance_to_the_valence_top_of_the_other_spin_eV": 1.21}, "structure": {"cell": {"a": 6.11, "b": 6.499, "c": 10.524, "beta": 125.08}, "sites": [["K", "2a", 0, 0, 0], ["K", "4e", 0.2257, 0.0601, 0.7478], ["Pd", "2d", 0.5, 0, 0.5], ["F", "4e", 0.1997, 0.1716, 0.461], ["F", "4e", 0.2476, 0.7275, 0.4271], ["F", "4e", 0.3901, 0.0483, 0.2869]], "relaxed_in": "r²SCAN", "starting_structure": "a calculated one from the Alexandria database"}, "ground_state": {"method": "r²SCAN", "program": "dft", "energy_above_hull_meV_per_atom": 8, "magnetic_order": "ferromagnetic", "kind_of_order_is_decided_in_this_method": false}, "notes_on_the_results": {"notes": ["Holes, whose edge lies at the zone-boundary point k = (0.5, 0, 0): 8.09 mₑ along b, 10.4 along a and 240 normal to the ab plane, with a harmonic mean of 13.4. Their density-of-states mass, that of one band with both spins which would hold as many carriers as all their valleys do, is 11.9 mₑ. At the edge's own wavevector, the next band of its spin lies 0.01 eV lower. Among the states within 0.1 eV of the edge, that vertical distance falls to zero. The other spin's edge lies about 1.21 eV lower.", "The gap of these bands, 1.01 eV, is well under HSE06's, 2.79, so their edges may be other states than the real ones, or have other shapes.", "The remaining notes are on the crystal's structure and ground state.", "The magnetic order is undecided, since the lowest states are too close to rank with confidence.", "The gap depends on the order: in r²SCAN and on the same k-points, another state, with opposed spins and no net moment, has a gap that is 0.10 eV wider.", "Without a U, the gap in r²SCAN of a compound with moments on an open d shell can be several times too narrow."], "on_the_method": {"known_error": "We have no test on magnets or on bands as narrow as its electrons' and holes', whose masses depend strongly on the functional, and whose real carriers often hop as small polarons."}}, "run_times": {"this_property": ["r²SCAN single point with band energies, 4 runs (20 atoms, 108 k-points, spin-polarised): from 24 s (bands at 53 k-points) to 59 s (bands at 320 k-points) on 16 vCPUs (AMD EPYC), summing to 2.7 min.", "BoltzTraP2, band interpolation and Boltzmann transport (20 atoms, 4 bands, 306 irreducible k-points): 3 s on 4 vCPUs (AMD EPYC).", "Together these used 44 vCPU-minutes."]}}